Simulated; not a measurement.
{"material": "amorphous Zr₀.₇Al₀.₃O₁.₈₅ on GaN", "family": "amorphous insulators on GaN and silicon carbide", "design": {"channel": "GaN", "host": "Zr", "guest": "Al", "share": 0.3, "nitrogen": 0}, "what": "one cell of amorphous Zr₀.₇Al₀.₃O₁.₈₅", "formula": "Al12Zr28O74", "method": "Quenched from the melt with the learned potential PET-MAD, which also gave the vibrations, and relaxed with its cell in r²SCAN (our DFT code). The gap with vibrations is from one snapshot, so its difference from the gap at rest is noisy. A gap is at Γ. It passes over one filled level for every 20 anions, and up to as many empty ones that are spread over fewer than ten atoms. The optical permittivity is from r²SCAN in VASP.", "check_against_measurements": {"summary": "Barriers for holes were compared with 18 photoemission values from three groups, mostly of simple oxides on GaN. A change of insulator within one group's values was 0.63 eV off, against 1.03 eV for predicting no change, but among the metal oxides alone it was hardly better than predicting no change. Barriers for electrons failed the same check (1.6 eV off, no better than no change), and oxynitrides, the interface's own dipole and the other properties are unchecked.", "properties": {"barrier for holes": {"bar": "missed, with an error in a change of 0.63 eV, where 0.5 was allowed and predicting no change gives 1.03", "least_change_taken_as_resolved": "0.65 eV"}}, "failed": {"barrier for electrons": "an error in a change of 1.63 eV, against a bar of 0.50 and 1.60 for predicting no change"}}, "caveats": ["The hybrid's gaps of these glasses can miss those of real films by about 2 eV either way. Silica's is 9.9 eV against a measured 8.9 (Afanas'ev and Stesmans, 2000), and MgO's barriers on GaN are 2.3 eV for holes and 0.1 for electrons, against a measured 1.2 and 2.8 (Supardan and colleagues, 2019)."], "caution": "Some of these results are doubtful; see the notes after them.", "quench_ps": 14.1, "partly_crystallised": false, "density_g_cm3": 4.556, "optical_permittivity_zz": 3.918, "gap_ev": {"r2scan": 4.471, "hse06": 5.556, "dielectric_dependent_pbe0": 6.374, "dielectric_dependent_pbe0_with_vibrations": 6.124}, "cations": {"Al": {"anions_around": 4.417, "median_bond_angstrom": 1.8}, "Zr": {"anions_around": 6.464, "median_bond_angstrom": 2.133}}, "largest_force_left_ev_angstrom": 0.021, "structure_from_learned_potential": {"lattice_angstrom": [[11.45, 0.0, 0.0], [0.0, 11.45, 0.0], [0.0, 0.0, 11.45]], "sites_fractional": [["O", 0.637, 0.5885, 0.5292], ["Al", 0.1113, 0.7781, 0.0163], ["O", 0.0824, 0.0346, 0.7297], ["O", 0.3563, 0.1412, 0.0863], ["Zr", 0.9462, 0.6112, 0.1196], ["O", 0.6968, 0.7769, 0.6381], ["Zr", 0.6655, 0.6329, 0.7293], ["O", 0.749, 0.7178, 0.8698], ["Zr", 0.0351, 0.3064, 0.9881], ["O", 0.2008, 0.0834, 0.2969], ["O", 0.0629, 0.1211, 0.506], ["Zr", 0.7507, 0.1804, 0.069], ["O", 0.3348, 0.411, 0.6131], ["Zr", 0.2065, 0.0577, 0.121], ["O", 0.9024, 0.8742, 0.5294], ["O", 0.589, 0.3834, 0.4262], ["Zr", 0.1697, 0.28, 0.2976], ["Zr", 0.497, 0.4678, 0.5591], ["O", 0.1325, 0.5128, 0.6532], ["Zr", 0.3862, 0.3237, 0.0416], ["O", 0.2604, 0.9884, 0.5327], ["O", 0.9972, 0.251, 0.3201], ["O", 0.125, 0.2053, 0.1157], ["O", 0.1543, 0.8765, 0.1272], ["O", 0.5908, 0.3459, 0.6519], ["Zr", 0.5917, 0.3206, 0.8292], ["O", 0.7468, 0.35, 0.1671], ["O", 0.7387, 0.301, 0.9357], ["Zr", 0.9464, 0.4822, 0.6768], ["O", 0.8834, 0.0799, 0.6572], ["O", 0.8889, 0.8898, 0.784], ["Zr", 0.0247, 0.1997, 0.7221], ["O", 0.6389, 0.5187, 0.2604], ["O", 0.9724, 0.1821, 0.8884], ["O", 0.3932, 0.5544, 0.43], ["O", 0.5598, 0.383, 0.0689], ["O", 0.4764, 0.8421, 0.5675], ["Al", 0.8987, 0.7493, 0.8478], ["Zr", 0.3092, 0.1646, 0.568], ["O", 0.1136, 0.4074, 0.4258], ["O", 0.2085, 0.2339, 0.7024], ["Zr", 0.4469, 0.5775, 0.8963], ["Zr", 0.2383, 0.402, 0.7802], ["O", 0.181, 0.4195, 0.1892], ["Al", 0.9719, 0.9356, 0.6574], ["Al", 0.4739, 0.8653, 0.7288], ["Zr", 0.6401, 0.6962, 0.2005], ["O", 0.3004, 0.657, 0.2268], ["O", 0.5081, 0.2043, 0.9345], ["O", 0.9329, 0.3081, 0.6091], ["O", 0.7756, 0.6138, 0.1004], ["Al", 0.6166, 0.2019, 0.5956], ["O", 0.9073, 0.2292, 0.1134], ["O", 0.4091, 0.3257, 0.2198], ["Zr", 0.6211, 0.8216, 0.9637], ["Al", 0.7064, 0.0706, 0.3544], ["O", 0.5096, 0.7408, 0.829], ["O", 0.9668, 0.7409, 0.2468], ["O", 0.8121, 0.3388, 0.3862], ["Al", 0.8855, 0.3313, 0.2439], ["Al", 0.3151, 0.8312, 0.5456], ["O", 0.2391, 0.0163, 0.9443], ["Zr", 0.1642, 0.6853, 0.7237], ["Zr", 0.2323, 0.5167, 0.502], ["O", 0.4197, 0.3917, 0.8533], ["O", 0.666, 0.1673, 0.7397], ["O", 0.6081, 0.9324, 0.7977], ["O", 0.3571, 0.5097, 0.0402], ["O", 0.962, 0.7472, 0.9896], ["O", 0.6973, 0.8362, 0.122], ["O", 0.5256, 0.7371, 0.3319], ["O", 0.4753, 0.1554, 0.5716], ["Zr", 0.5765, 0.3397, 0.2536], ["Al", 0.2467, 0.5466, 0.1374], ["O", 0.7862, 0.5062, 0.7224], ["O", 0.549, 0.671, 0.0429], ["O", 0.2968, 0.8044, 0.3906], ["O", 0.0472, 0.3771, 0.805], ["O", 0.2514, 0.6804, 0.5663], ["Zr", 0.74, 0.5081, 0.4088], ["O", 0.8615, 0.05, 0.3441], ["Al", 0.1454, 0.0181, 0.4263], ["Al", 0.3861, 0.685, 0.346], ["O", 0.3889, 0.0047, 0.7681], ["Zr", 0.1482, 0.7648, 0.2816], ["O", 0.486, 0.9216, 0.0161], ["Zr", 0.4205, 0.0519, 0.9384], ["O", 0.6204, 0.5005, 0.8826], ["O", 0.1166, 0.622, 0.384], ["O", 0.0978, 0.8374, 0.6638], ["O", 0.2781, 0.5756, 0.8231], ["Zr", 0.6291, 0.7846, 0.4816], ["O", 0.218, 0.331, 0.9462], ["O", 0.9062, 0.534, 0.5024], ["Zr", 0.7583, 0.0238, 0.7902], ["O", 0.9281, 0.4877, 0.2612], ["O", 0.1292, 0.641, 0.0929], ["O", 0.7497, 0.0412, 0.9625], ["O", 0.711, 0.1531, 0.4859], ["Zr", 0.8812, 0.8661, 0.3674], ["O", 0.6862, 0.9224, 0.3887], ["O", 0.2854, 0.2552, 0.4296], ["Al", 0.0091, 0.5142, 0.3894], ["O", 0.925, 0.4546, 0.0218], ["O", 0.5009, 0.5636, 0.7067], ["Zr", 0.9015, 0.1922, 0.4695], ["O", 0.9832, 0.6461, 0.7647], ["O", 0.7575, 0.703, 0.3612], ["O", 0.1731, 0.7927, 0.881], ["Zr", 0.2144, 0.9404, 0.7846], ["O", 0.6528, 0.1552, 0.2325], ["O", 0.318, 0.8152, 0.7083], ["Zr", 0.7226, 0.4614, 0.0277], ["O", 0.0697, 0.8979, 0.3714]]}, "structure_after_r2scan": {"lattice_angstrom": [[11.794, 0.069, -0.168], [0.069, 11.089, 0.129], [-0.168, 0.129, 11.325]], "sites_fractional": [["O", 0.6086, 0.5985, 0.5246], ["Al", 0.1057, 0.782, 0.0085], ["O", 0.0644, 0.0221, 0.7597], ["O", 0.3523, 0.1546, 0.0884], ["Zr", 0.9448, 0.6113, 0.1089], ["O", 0.6847, 0.7753, 0.6459], ["Zr", 0.6525, 0.6155, 0.7176], ["O", 0.7514, 0.6812, 0.8725], ["Zr", 0.0145, 0.3139, 0.9783], ["O", 0.1876, 0.0771, 0.294], ["O", 0.0558, 0.1158, 0.5188], ["Zr", 0.741, 0.1815, 0.0551], ["O", 0.3307, 0.3896, 0.6049], ["Zr", 0.2006, 0.0659, 0.1149], ["O", 0.8999, 0.8558, 0.5389], ["O", 0.6067, 0.3645, 0.4574], ["Zr", 0.1552, 0.2763, 0.2972], ["Zr", 0.486, 0.4627, 0.5535], ["O", 0.1307, 0.5133, 0.6467], ["Zr", 0.3857, 0.3427, 0.0902], ["O", 0.2596, 0.9969, 0.5483], ["O", 0.9878, 0.2411, 0.3208], ["O", 0.1147, 0.2147, 0.1147], ["O", 0.1383, 0.8845, 0.1215], ["O", 0.5899, 0.3647, 0.6685], ["Zr", 0.5841, 0.3049, 0.8373], ["O", 0.7497, 0.3653, 0.1561], ["O", 0.7329, 0.3182, 0.9299], ["Zr", 0.9529, 0.4858, 0.6619], ["O", 0.8827, 0.0767, 0.6494], ["O", 0.8766, 0.8786, 0.7778], ["Zr", 0.0233, 0.1935, 0.7162], ["O", 0.6419, 0.52, 0.2923], ["O", 0.9588, 0.186, 0.8785], ["O", 0.3835, 0.5567, 0.4233], ["O", 0.556, 0.3906, 0.0757], ["O", 0.4714, 0.8519, 0.574], ["Al", 0.8901, 0.7351, 0.8425], ["Zr", 0.3218, 0.1802, 0.5769], ["O", 0.1142, 0.4029, 0.4241], ["O", 0.2078, 0.2149, 0.7169], ["Zr", 0.4409, 0.5693, 0.8858], ["Zr", 0.2306, 0.39, 0.7925], ["O", 0.2386, 0.4116, 0.1968], ["Al", 0.9685, 0.9293, 0.6619], ["Al", 0.4733, 0.8704, 0.7374], ["Zr", 0.648, 0.6971, 0.2169], ["O", 0.2979, 0.6818, 0.2167], ["O", 0.5608, 0.1661, 0.9589], ["O", 0.9287, 0.3099, 0.6003], ["O", 0.7824, 0.6084, 0.1335], ["Al", 0.6222, 0.2318, 0.577], ["O", 0.8993, 0.2343, 0.1025], ["O", 0.4463, 0.315, 0.2522], ["Zr", 0.6268, 0.8129, 0.963], ["Al", 0.7117, 0.0654, 0.3509], ["O", 0.5091, 0.7353, 0.8337], ["O", 0.9692, 0.7315, 0.2547], ["O", 0.809, 0.3499, 0.3723], ["Al", 0.8847, 0.3307, 0.2332], ["Al", 0.3152, 0.8357, 0.5509], ["O", 0.2481, 0.0179, 0.9465], ["Zr", 0.1633, 0.6889, 0.722], ["Zr", 0.2308, 0.5159, 0.5004], ["O", 0.4109, 0.3648, 0.8669], ["O", 0.6672, 0.1697, 0.7248], ["O", 0.6121, 0.9279, 0.805], ["O", 0.3597, 0.5275, 0.041], ["O", 0.9598, 0.7517, 0.9824], ["O", 0.6985, 0.8368, 0.1224], ["O", 0.5203, 0.7438, 0.3297], ["O", 0.4822, 0.1796, 0.564], ["Zr", 0.6099, 0.3413, 0.2681], ["Al", 0.2502, 0.5598, 0.136], ["O", 0.7829, 0.5162, 0.6495], ["O", 0.5806, 0.6454, 0.0471], ["O", 0.2957, 0.8163, 0.393], ["O", 0.0422, 0.3746, 0.7911], ["O", 0.253, 0.6823, 0.5688], ["Zr", 0.7478, 0.5144, 0.4456], ["O", 0.8612, 0.0396, 0.3492], ["Al", 0.1445, 0.0213, 0.4376], ["Al", 0.3823, 0.6966, 0.3414], ["O", 0.3979, 0.0158, 0.7771], ["Zr", 0.1449, 0.7778, 0.2815], ["O", 0.4872, 0.9041, 0.0165], ["Zr", 0.4286, 0.053, 0.9535], ["O", 0.6064, 0.4953, 0.8654], ["O", 0.1331, 0.6177, 0.3709], ["O", 0.1015, 0.8438, 0.6538], ["O", 0.2779, 0.5683, 0.8169], ["Zr", 0.6144, 0.7918, 0.4877], ["O", 0.1927, 0.3541, 0.9559], ["O", 0.924, 0.5417, 0.4808], ["Zr", 0.7582, 0.0245, 0.7835], ["O", 0.9735, 0.4653, 0.2316], ["O", 0.1257, 0.6391, 0.0878], ["O", 0.7679, 0.0387, 0.9564], ["O", 0.7139, 0.1531, 0.4795], ["Zr", 0.8822, 0.8539, 0.3761], ["O", 0.6845, 0.9163, 0.384], ["O", 0.2705, 0.2356, 0.4246], ["Al", 0.0197, 0.5173, 0.3696], ["O", 0.9136, 0.472, 0.9963], ["O", 0.4802, 0.5673, 0.6957], ["Zr", 0.8968, 0.1871, 0.4682], ["O", 0.9824, 0.6421, 0.7602], ["O", 0.7565, 0.6996, 0.3784], ["O", 0.1717, 0.7974, 0.877], ["Zr", 0.2191, 0.9545, 0.781], ["O", 0.669, 0.1553, 0.2261], ["O", 0.3191, 0.8199, 0.7156], ["Zr", 0.706, 0.4871, 0.0218], ["O", 0.0678, 0.8963, 0.3847]]}, "notes_on_the_results": {"known_limit": "Against 12 measured cases on GaN and SiC, ten of this method's conduction edges were within about 0.8 eV, as often high as low. MgO's was about 3 eV too low, and that of an oxide of Al and Ti 1.5 eV too high. So a change in the barrier for electrons between insulators was no better than predicting none. "}, "run_times": ["r²SCAN and HSE06 on the channel's crystal in our DFT code (4 atoms): 11 s on 16 vCPUs (Intel Xeon).", "melt, quench and vibrations of the glass with PET-MAD, 6 runs (114 atoms): 1,701 to 1,749 s each on 4 vCPUs (AMD EPYC).", "r²SCAN relaxation of the glass in our DFT code, 6 runs (114 atoms): 88 to 669 s each on 16 vCPUs (AMD EPYC).", "levels of the glass in our DFT code, once with HSE06 and twice with dielectric-dependent PBE0, 6 runs (114 atoms): 209 to 320 s each on 16 vCPUs (AMD EPYC).", "melt and quench of the insulator on the channel with PET-MAD, 10 runs (291 atoms): 603 to 2,010 s each on 16 vCPUs (AMD EPYC, Intel Xeon).", "r²SCAN relaxation of the stack in our DFT code, 10 runs (381 atoms): 273 to 712 s each on 16 vCPUs (AMD EPYC)."]}